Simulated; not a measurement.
{"formula": "Ba2YTaO6", "space_group": "I4/m", "property": "point defect", "of": {"defect": "F on O's site", "site": ["O", "8h", 0.2394, 0.29, 0]}, "method": {"name": "r²SCAN supercell at one k-point, searched from several starting structures in PBEsol, relaxed in VASP, given its energies by single points in our DFT code, corrected for its size, and set against HSE06's band edges", "program": "VASP 6.6.1 for the supercells' structures, with our DFT code for their energies, our DFT code for the band edges and the permittivity, and pydefect 0.10.1 for the correction", "known_error": "Twenty donors' levels were 0.15 eV from measured ones on average, but the seven deeper than 0.1 eV were 0.4 off and the worst 1.4; formation energies were 0.5 eV off for Schottky and Frenkel pairs, nearly all in halides, and a like calculation of neutral oxygen vacancies was 0.8 eV off. All those tests but the oxygen vacancies' had VASP's energies for the supercells, and not our DFT code's. The cells weren't relaxed again in our DFT code, which would usually change the energies only slightly. A capture's relaxation and emission peak are more sensitive to that."}, "notes": ["Charges from +1 to −1 were calculated, in a supercell of 60 atoms whose images lie 10.3 Å apart. There, at one mean-value k-point, away from Γ, VASP relaxed eleven defect structures with PBEsol, and then, with r²SCAN, the best at each charge that the defect held. A relaxation stops, often at its first step in the second functional, once it is predicted to gain under 4 meV more in the first or 8 meV in the second, and that gain is counted. One that runs out of steps may have up to 50 meV left. The size correction (after Kumagai and Oba) uses a static permittivity of 34 to 36 by axis. Of two sites it is on the one that is lowest at a charge of +1, by 0.03 eV in PBEsol. Its other charges were started only there, and on another site its levels may differ.", "Only the nearest neighbours are listed, so longer bonds may be left out. In such a compound of Ta, HSE06's gap may be too wide as well as too narrow, and the levels' depths err with it. The edges' error also passes into the formation energies of charged states, and of those with a shallow or localised carrier.", "The remaining notes are on the crystal's structure and ground state.", "In a wide-gap oxide of Ti, V, Nb, Ta, Mo or W, the gap in r²SCAN is typically 0 to 15% below the measured edge of absorption, by our tests."], "caution": "Some of these results are doubtful; see the notes after them.", "structure": {"cell": {"a": 5.965, "c": 8.48}, "sites": [["Ba", "4d", 0, 0.5, 0.25], ["Y", "2a", 0, 0, 0], ["Ta", "2b", 0, 0, 0.5], ["O", "4e", 0, 0, 0.2645], ["O", "8h", 0.2394, 0.29, 0]], "relaxed_in": "r²SCAN", "starting_structure": "a calculated one from the Materials Project"}, "values": {"host_band_gap_eV": 5.06, "stable_charges": [1, 0], "further_charges_may_be_stable": true, "transition_levels": [{"charges": "+1/0", "above_valence_band_eV": 4.88, "below_conduction_band_eV": 0.19}], "formation_energy_with_fermi_level_at_valence_band_top_eV": {"+1": -3.43, "0": 1.44}, "formation_energy_with_fermi_level_in_mid_gap_eV": -0.9, "growth_for_these_energies": {"favours_the_defect": "most", "chemical_potentials_from_elements_at_0_K_eV": {"F": -5.33, "O": -4.73}, "in_equilibrium_with": ["elemental Ta", "solid Y₂O₃ from the Materials Project", "solid BaF₂ from the Materials Project", "solid Y₃TaO₇ from the Materials Project"]}, "unpaired_electrons": {"+1": 0, "0": 1}, "capture_of_a_carrier": {"charge_before": 0, "captures": "hole", "zero_phonon_line_eV": 4.87, "relaxation_energy_eV": 0.67, "mean_phonon_energy_meV": 84, "huang_rhys_factor": 8.0, "classical_barrier_to_nonradiative_capture_eV": 6.63, "emission_peak_if_radiative_eV": 4.21, "emission_width_at_300_K_eV": 0.58}}, "ground_state": {"method": "r²SCAN", "program": "our DFT code", "energy_above_hull_meV_per_atom": 0, "magnetic_order": "none"}, "notes_on_the_results": {"notes": ["Aligned by the mean electrostatic potential, HSE06's valence-band top lies 0.73 eV below r²SCAN's, and its conduction-band bottom 0.28 eV above r²SCAN's, whose gap is 4.05 eV with the supercell's settings. These values leave out spin–orbit coupling, which narrows the ground state's gap by 0.07 eV. Unless it is said below, a deep level stays put while those edges move, so its depth changes by that edge's shift.", "The formation energies and levels are from single points in our DFT code with r²SCAN, at the same k-point, on the structures that VASP relaxed: the perfect cell's and the defect's at a charge of +1, and also as the trapped electron distorts it. The elements' energies are our DFT code's too, as the chemical potentials are. The structures, the spins, the orbitals that decide which states count and the relaxation that follows a capture are VASP's. So are r²SCAN's own gap and band edges above, and the energy by which the perfect crystal traps a carrier, which therefore compares only roughly with the energies here.", "At the level (+1/0) the electron is localised on a single Ta (one with 1 F and 5 O neighbours), though it is at the point of spreading. Its energy is taken from the orbital that it fills, in the distorted cell with that orbital empty, since r²SCAN would spread it out, and moves with the conduction-band bottom from r²SCAN to HSE06. It isn't known whether the defect can turn negative, since no starting structure put a second electron into the first one's distortion.", "At a charge of +1, it has 1 Ta at 2.22 Å, 1 Y at 2.27 Å and 2 Ba at 2.90 Å, where O had 1 Ta at 2.00 Å, 1 Y at 2.24 Å and 2 Ba at 2.85 Å. At a charge of 0 the defect has the localised electron. 68% of its orbital is on one Ta. The Ta's 5 bonds to O, of 1.87 to 1.98 Å, change by between −0.02 and +0.08 Å, and its bond to F, of 2.22 Å, lengthens by 0.02 Å.", "At a charge of 0 the defect can capture a hole from the valence-band top, which frees 4.87 eV. The atoms then move, and give 0.67 eV to phonons, so the emission peaks at 4.21 eV. Of that relaxation, 0.36 eV is the correction for the cell's size, mostly for the ions' polarisation beyond it. The motion and its forces are only those within the cell. By the forces that set off that motion, the phonons' mean energy is 84 meV, and so the Huang–Rhys factor is 8.0. That makes the band 0.56 eV wide at half its height in the cold, and 0.58 eV at 300 K. The two states' parabolas cross 6.6 eV up, which is the classical barrier to capture without light. Any error in HSE06's gap passes into these energies. For the capture's relaxation, the trapped electron's structure was relaxed again, with a looser limit on the electron's spread, until its atoms came to rest. It then has 62% of its orbital on its two leading atoms, and is bound 0.04 eV more deeply. Its level and structure as given here, and the energy that is freed, are from before that last step. Stiff modes rule the phonons' mean energy, so the Huang–Rhys factor is a lower bound. The hole is taken from its band's edge, though by this method it first traps itself in this crystal, by 0.49 eV, which would lower the zero-phonon line by as much. In our tests in GaN, this method's emission peaks were 0.15 to 0.9 eV too low.", "At a charge of −1 the extra electrons spread widely from each of the search's usual starting structures that settled in PBEsol, whose conduction band lies too low. So four distorted starting structures were relaxed again at a k-point where that band lies 0.10 eV higher. None gave a settled structure with those electrons localised in the gap. A DX centre isn't ruled out.", "F₂ and O₂ are taken as no richer than at 1000 K and 1 bar, and all else is at 0 K. With the Fermi level less than 3.43 eV above the valence-band top its energy is below zero, so it would form until it had pushed the Fermi level back."]}, "run_times": {"this_property": ["Our DFT code, HSE06 single point with band energies (10 atoms, 4×4×4 k-mesh, bands at 2 k-points): 33 s on 16 vCPUs (Intel Xeon).", "Our DFT code, r²SCAN single point with band energies (10 atoms, 5×5×5 k-mesh, bands at 4 k-points): 14 s on 4 vCPUs (Intel Xeon).", "Our DFT code, r²SCAN DFPT Γ-point phonons, permittivity and Born charges with their ground state (10 atoms, 4×4×4 k-mesh, further k-points of its own for the field's response): 20 s on 16 vCPUs (AMD EPYC).", "pydefect, finite-size charge corrections, 15 runs: 2 to 3 s each on 4 vCPUs, summing to 37 s.", "Our DFT code, r²SCAN single point, 3 runs (60 atoms, 1 k-point): from 21 s to 67 s (charged cell) on 4 vCPUs (Intel Xeon), summing to 1.9 min.", "Our DFT code, r²SCAN single point with band energies (10 atoms, 5×5×5 k-mesh, bands at 16 k-points): 16 s on 4 vCPUs (Intel Xeon).", "Its runs, timed or not, include those on the perfect crystal, and any on an element, but not those behind its hull of competing phases."]}}